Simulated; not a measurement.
{"formula": "In14SnBi", "space_group": "P4/mmm", "property": "plasma frequency and Fermi velocity", "method": {"name": "r²SCAN", "program": "The DFT code and BoltzTraP2 26.3.1", "known_error": "In our tests on 28 metals, its plasma frequencies missed the measured ones by 13% in the median and were mostly too high, most of all in the magnets Fe and FeSn, at 1.7 and 2.6 times the measured."}, "notes": ["BoltzTraP2 interpolated the bands from 5880 irreducible k-points. The sums over the Fermi surface are at 300 K, without spin–orbit coupling. The plasma frequency is Drude's, unscreened. All electrons are taken to have one mean free path λ, which isn't calculated. Correlations that make electrons heavier are left out.", "The remaining notes are on the crystal's structure and ground state.", "r²SCAN puts grey tin, the reference for Sn, about 0.1 eV per atom too far below white tin, the metal (against the real difference in Mehl et al., arXiv:2010.07168). So a metal's formation energy can be about 0.1 eV too high for each Sn atom, as our fit to measured intermetallics also finds, with a wide scatter. That changes its energy above the hull only where elemental Sn is a competing phase."], "values": {"plasma_frequency_eV": 7.44, "rms_fermi_velocity_1e5_m_per_s": 11.3, "resistivity_times_mean_free_path_1e-16_ohm_m2": 10.8, "lowest_plasma_frequency_eV": 7.14, "highest_plasma_frequency_eV": 7.58, "resistivity_times_mean_free_path_along_best_axis_1e-16_ohm_m2": 10.2, "resistivity_times_mean_free_path_along_worst_axis_1e-16_ohm_m2": 12.0}, "structure": {"cell": {"a": 6.503, "c": 10.17}, "sites": [["In", "1a", 0, 0, 0], ["In", "1c", 0.5, 0.5, 0], ["In", "2e", 0, 0.5, 0.5], ["In", "2f", 0, 0.5, 0], ["In", "8r", 0.2485, 0.2485, 0.2462], ["Sn", "1b", 0, 0, 0.5], ["Bi", "1d", 0.5, 0.5, 0.5]], "relaxed_in": "r²SCAN", "starting_structure": "a calculated one from the Alexandria database"}, "ground_state": {"method": "r²SCAN", "program": "dft", "energy_above_hull_meV_per_atom": 54, "magnetic_order": "none"}, "notes_on_the_results": {"notes": ["The plasma frequency is 7.58 eV in the ab plane and 7.14 along c, with a root mean square of 7.44. On their own k-mesh, these sums have 0.44 states per eV and atom at the Fermi level.", "The resistivity times λ is 10.2 × 10⁻¹⁶ Ω m² in the ab plane and 12.0 along c, with a harmonic mean of 10.8."]}, "run_times": {"this_property": ["r²SCAN single point with band energies, 17 runs (16 atoms, 100 k-points): from 11 s (bands at 60 k-points) to 2.3 min (bands at 1,470 k-points) on 16 vCPUs, summing to 15 min.", "BoltzTraP2, band interpolation and Boltzmann transport, 6 runs (16 atoms): from 7 s (12 bands, 30 irreducible k-points) to 49 s (13 bands, 2,145 irreducible k-points) on 4 vCPUs (Intel Xeon), summing to 2.1 min.", "BoltzTraP2, band interpolation and Boltzmann transport (16 atoms, 13 bands, 5,880 irreducible k-points): 3.9 min on 32 vCPUs (AMD EPYC).", "Together these used 6.2 vCPU-hours."]}}